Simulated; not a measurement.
{"formula": "GdTbAg2Te4", "space_group": "Cmm2", "property": "refractive index and optical absorption", "method": {"name": "r²SCAN+rVV10 by independent particles, moved to HSE06's gap, without excitons, local fields, phonons or spin–orbit coupling", "program": "our DFT code", "known_error": "We have no test on magnets or with 4f electrons held in the core, and in our tests on 54 other crystals with direct gaps over 1.2 eV, it missed the refractive index measured below the gap by 3% on average."}, "notes": ["The onsets share the error of HSE06's gap. In our tests on 80 compounds of Cu or Ag, HSE06 missed the measured gap by 0.35 eV on average, and was usually too narrow.", "The remaining notes are on the crystal's structure and ground state.", "Tb is calculated as trivalent, with its 4f electrons held in the core, so their moment and levels are left out. Its PAW file is pslibrary's, regenerated with an added f projector that was set by agreement with VASP.", "Without spin–orbit coupling, a narrow gap in r²SCAN+rVV10 of a compound of Sb, Te, Hg or Tl can be too wide as well as too narrow.", "The ground state's values with spin–orbit coupling are our DFT code's without it, plus the changes that VASP finds in r²SCAN, since our DFT code can't add it with our PAW files that hold 4f electrons in the core.", "r²SCAN+rVV10 can choose the wrong magnetic order, or give one to a crystal that really has none."], "caution": "Some of these results are doubtful; see the notes after them.", "values": {"refractive_index_at_long_wavelengths": 3.08, "electronic_permittivity": 9.47, "refractive_index_at_589_nm": 3.82, "refractive_index_at_589_nm_by_polarisation": {"along a": 3.87, "along b": 3.84, "along c": 3.77}, "birefringence_at_long_wavelengths": 0.094, "birefringence_at_589_nm": 0.098, "abbe_number": null, "onset_of_direct_absorption_at_1_per_μm_eV": 1.92, "onset_above_band_gap_eV": 0.47, "onset_of_direct_absorption_at_10_per_μm_eV": 2.38, "direct_absorption_at_589_nm_per_μm": 3.4, "efficiency_of_an_ideal_solar_cell_0.5_μm_thick_by_direct_absorption_percent": 19.2}, "structure": {"cell": {"a": 10.078, "b": 10.08, "c": 4.654}, "sites": [["Ag", "4c", 0.25, 0.25, 0], ["Gd", "2a", 0, 0, 0.1972], ["Tb", "2b", 0, 0.5, 0.8028], ["Te", "4d", 0.2039, 0, 0.7106], ["Te", "4e", 0, 0.2979, 0.2873]], "relaxed_in": "r²SCAN+rVV10", "starting_structure": "a calculated one from the Open Quantum Materials Database"}, "ground_state": {"method": "r²SCAN+rVV10", "program": "our DFT code", "energy_above_hull_meV_per_atom": 0, "magnetic_order_without_the_4f_moments_of_Tb": "antiferromagnetic"}, "notes_on_the_results": {"notes": ["Every transition is moved up by 0.40 eV, which makes the least direct gap 1.50 eV, as in HSE06. The band gap in HSE06 is 1.44 eV, and without phonons nothing is absorbed between the two.", "The transition across r²SCAN+rVV10's least direct gap is forbidden or nearly so: its Kane energy 2|p|²/m is under 0.01 eV. The first transition at that point whose mean Kane energy is 1 eV or more lies 0.47 eV higher.", "Direct absorption that is under 1 per μm, but can still matter in a thick piece, begins at the least direct gap of 1.50 eV.", "Some polarisation reaches 1 per μm at 1.84 eV, and at 2.03 eV all of them do, a spread of 0.19 eV. By axis, it is first reached at 2.02 eV along a, 2.00 eV along b and 1.84 eV along c.", "Up to 9 eV, the mean ε₂, smoothed by 0.1 eV, has peaks of 12 at 2.8 eV and 12 at 3.4 eV.", "Light of 589 nm lies above the direct gap, so the index there is the real part of a complex one, which we haven't tested and which can change fast with the wavelength. The mean index rises by 0.9564 from 656 to 486 nm, for an Abbe number of 3.0, which doesn't count, since the crystal absorbs at or near those wavelengths.", "Sunlight (AM1.5G) offers 31.1 mA/cm² above the band gap of 1.44 eV, of which a film 500 nm thick on a mirror, with no reflection at its front, absorbs 18.4 by direct transitions. With only the radiative loss of a perfect absorber with that gap, a film's efficiency would be 19.2%.", "In a magnet one shift for all transitions is crude, and those within an ion's own shell, which colour many such crystals, are missing. If p, d or f levels of Te form a band edge, spin–orbit coupling mixes them, which can brighten a weak or forbidden transition, though not one that parity forbids, and can shrink the spread between polarisations. The 4f electrons of Tb are held in the core, so every transition from or to them is missing, and the real crystal can absorb light below these onsets. r²SCAN+rVV10 misplaces the f levels of Gd, so the transitions from or to them are unreliable."]}, "run_times": {"this_property": ["Our DFT code, HSE06 single point with band energies (16 atoms, 18 k-points, bands at 5 k-points, spin-polarised): 9.4 min on 16 vCPUs (Intel Xeon).", "Our DFT code, PBEsol+U single point (16 atoms, 6 k-points, spin-polarised): 35 s on 4 vCPUs (Intel Xeon).", "Our DFT code, HSE06 single point (16 atoms, 18 k-points, spin-polarised): 6.4 min on 16 vCPUs (Intel Xeon).", "Our DFT code, r²SCAN+rVV10 single point with independent-particle optics (16 atoms, 90 k-points, 249 bands, k·p interpolation between the k-points, spin-polarised): 4.8 min on 16 vCPUs (Intel Xeon).", "Our DFT code, r²SCAN+rVV10 single point with independent-particle optics (16 atoms, 90 k-points, 1 k-point for the optics, 60 empty bands, spin-polarised): 2.9 min on 16 vCPUs (Intel Xeon).", "Together these used 6.3 vCPU-hours."]}}